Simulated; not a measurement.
{"formula": "RuAl", "space_group": "Pm-3m", "property": "a first look at the mean thermal expansion and, from orthorhombic up, each axis's", "method": {"name": "quasi-harmonic phonons in a learned potential, starting from the crystal as relaxed in r²SCAN", "program": "the learned potential PET-MAD", "settings": {"potential": "PET-MAD"}, "run_in": "PET-MAD", "by_quantity": ["bulk modulus: PET-MAD, Reuss's bound at 300 K, on a structure that the potential relaxed and DFT didn't", "Grüneisen parameter, linear thermal expansion: PET-MAD, quasi-harmonic to first order, on a structure that the potential relaxed and DFT didn't, at 300 K", "heat capacity: PET-MAD, quasi-harmonic to first order, at constant pressure, on a structure that the potential relaxed and DFT didn't, at 300 K", "mean linear thermal expansion: PET-MAD, quasi-harmonic to first order, on a structure that the potential relaxed and DFT didn't"], "in_general": "The potential, not DFT, relaxes the crystal, whose phonons are calculated with it pulled and pushed. Grüneisen's relation gives the expansion, at the volume of 0 K. A potential's phonons can change erratically with strain. Which axis expands most is often wrong. The potential gives the forces and stresses. Our own scripts relax the crystal and take its compliance and force constants by finite differences, phonopy interpolates those, and the scripts sum over the modes.", "caveats": ["This first-order formula was chosen here over the full quasi-harmonic one because it matched measured expansions better, and this crystal may have been among those compared."]}, "structure": {"cell": {"a": 2.982}, "sites": [["Ru", "1a", 0, 0, 0], ["Al", "1b", 0.5, 0.5, 0.5]], "relaxed_in": "r²SCAN", "starting_structure": "a measured one from the Crystallography Open Database"}, "values": {"mean_linear_thermal_expansion_at_300_K_by_a_learned_potential_in_10⁻⁶/K": 9.3, "mean_linear_thermal_expansion_from_300_to_1000_K_by_a_learned_potential_in_10⁻⁶/K": 10.1, "mean_Grüneisen_parameter_at_300_K_by_a_learned_potential": 2.01, "thermal_pressure_coefficient_at_300_K_by_a_learned_potential_in_MPa/K": 5.51, "Reuss_bulk_modulus_at_300_K_by_a_learned_potential_in_GPa": "193.8 (and 202.5 at 0 K without vibrations)", "heat_capacity_at_constant_pressure_at_300_K_by_a_learned_potential_in_J/(K·mol_of_atoms)": 22.4, "thermal_expansion_along_a_at_300_K_by_a_learned_potential_in_10⁻⁶/K": 9.3, "thermal_expansion_along_b_at_300_K_by_a_learned_potential_in_10⁻⁶/K": 9.3, "thermal_expansion_along_c_at_300_K_by_a_learned_potential_in_10⁻⁶/K": 9.3}, "notes_on_the_results": {"notes": ["Thermal expansion, quasi-harmonic to first order, in the learned potential PET-MAD, which learned r²SCAN. The potential itself relaxed the crystal, to 13.23 Å³ per atom, and every value here is for that structure, which DFT didn't relax. The phonons are on a dense mesh, with the crystal pulled and pushed a little. It leaves out electrons, spins, defects, melting and other changes of phase, and any anharmonicity beyond the modes' shift with strain.", "At 300 K the mean linear coefficient is 9.3 × 10⁻⁶/K. The mean coefficient is 4.5 at 100 K, 8.0 at 200 K, 9.8 at 400 K, 10.1 at 500 K, 10.3 at 700 K, 10.4 at 1000 K and 10.5 at 1300 K, and averages 10.1 from 300 to 1000 K. The modes and the stiffness are kept as at 0 K, so a real crystal's coefficient usually rises further when hot.", "At 300 K the coefficient is the mean Grüneisen parameter, 2.01, times the heat capacity, 2.75 J/(K cm³), over three times the bulk modulus, 197.9 GPa by Reuss's bound, all at the volume that zero-point motion gives at 0 K. The first two multiply to the thermal pressure coefficient, by which the pressure rises at fixed volume: 5.51 MPa/K.", "The lower half of the modes, at 158 cm⁻¹ on average and with 89% of their kinetic energy on Ru, have a Grüneisen parameter of 1.95, and add 4.9 × 10⁻⁶/K to the mean coefficient. For the upper half (329 cm⁻¹, 89% on Al) those are 2.06 and 4.4.", "Zero-point motion changes the static crystal's volume by +0.56%, and warming to 300 K by a further +0.51%. That takes the bulk modulus from the static crystal's 202.5 GPa to 193.8. The heat capacity at 300 K is 22.0 J/(K·mol of atoms) at constant volume, and 22.4 at constant pressure."]}, "run_times": {"this_calculation": ["The learned potential PET-MAD, relaxation (2 atoms): 11 s on 4 vCPUs (Intel Xeon).", "The learned potential PET-MAD, relaxation, and quasi-harmonic phonons in supercells (2-atom unit cell): 29 s on 4 vCPUs (Intel Xeon).", "Together these used 2.7 vCPU-minutes."]}}